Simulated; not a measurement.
{"formula": "RbNaScCl5", "space_group": "C2/c", "property": "band gap", "method": {"name": "HSE06, without phonons or spin–orbit coupling, but for the values that name the coupling", "program": "dft"}, "notes": ["HSE06's band edges were sought on its k-mesh, at points where the ground state's bands lie at or near their edges, and where its own levels pointed to a narrower gap. So a place that symmetry doesn't fix is usually taken from those bands, and is only rough.", "Coordinates of k are in the reciprocal axes of the conventional cell."], "values": {"band_gap_eV": 5.22, "gap_type": "indirect", "valence_top_at": "zone-boundary point k = (0.5, 0.5, −0.5)", "conduction_bottom_at": "Γ", "least_direct_gap_eV": 5.25, "least_direct_gap_at": "near k = (0, 0.22, 0)", "band_gap_with_spin_orbit_eV": 5.22}, "structure": {"cell": {"a": 8.116, "b": 12.281, "c": 9.444, "beta": 104.97}, "sites": [["Rb", "4e", 0, 0.3441, 0.25], ["Na", "4e", 0, 0.6713, 0.25], ["Sc", "4a", 0, 0, 0], ["Cl", "4e", 0, 0.0716, 0.25], ["Cl", "8f", 0.0992, 0.1836, 0.5867], ["Cl", "8f", 0.1977, 0.444, 0.9663]], "relaxed_in": "r²SCAN+rVV10", "starting_structure": "a calculated one from the Alexandria database"}, "ground_state": {"method": "r²SCAN+rVV10", "program": "dft", "energy_above_hull_meV_per_atom": 58, "band_gap_eV": 4.08, "magnetic_order": "none"}, "notes_on_the_results": {"notes": ["Spin–orbit coupling doesn't change the gap in r²SCAN on this structure, and so is taken not to change HSE06's."], "on_the_method": {"known_error": "In our tests on ten ionic halides to which it gave 4 to 6 eV, HSE06 was 1.1 to 2.6 eV narrower than the measured band gap."}}, "run_times": {"this_property": ["HSE06 single point with band energies (16 atoms, 12 k-points, bands at 6 k-points): 19 s on 16 vCPUs (Intel Xeon).", "r²SCAN single point (16 atoms, 3×3×3 k-mesh): 11 s on 4 vCPUs (Intel Xeon).", "r²SCAN single point (16 atoms, 100 k-points): 9 s on 16 vCPUs (Intel Xeon).", "r²SCAN single point with band energies, 2 runs (16 atoms, 3×3×3 k-mesh): 14 s (bands at 56 k-points) and 19 s (bands at 49 k-points) on 16 vCPUs (Intel Xeon).", "r²SCAN+SOC single point with band energies (16 atoms, 3×3×3 k-mesh, with a search for the band edges over many further k-points): 20 s on 16 vCPUs (Intel Xeon).", "Together these used 22 vCPU-minutes.", "Of these, the runs added for a study of the band edges with spin–orbit coupling (methods run: r²SCAN, r²SCAN+SOC) used 17 vCPU-minutes.", "A calculation may also rest on runs that weren't added for it."]}}